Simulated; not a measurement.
{"property": "energy of a planar fault", "host": "CdTe", "host_structure": "zinc-blende", "fault": "intrinsic stacking fault on (1 1 1)", "condition": "−3% of normal strain", "series": ["The intrinsic stacking fault on (1 1 1) in zinc-blende CdTe, by normal strain"], "definition": "The energy is the excess over the perfect crystal, for each unit of the fault's area. The strain lies along the normal, with the plane's lattice held. Every functional's energy is at r²SCAN's constant normal stress, and counts the work done against that, which is most of the strain's effect, so their agreement on it says little.", "method": "r²SCAN, with plane waves and PAW, in a periodic cell of 28 atoms with no vacuum, and one fault in its 51 Å. The stacking defines the structure, so none was searched for. The atoms and the cell relaxed along the normal, keeping the threefold symmetry. The plane waves faded out smoothly about a cutoff of 390 eV, with Gaussian smearing of 0.01 eV, and energies are taken to zero width. It was relaxed on 6×6×1 k-points, and its energy is on 10×10×1. The DFT code's search for lower electronic states ran on each final structure, and included magnetic ones. HSE06, PBEsol and LDA repeated it as single points on r²SCAN's structures, at 300, 300 and 300 eV. The structures were scaled by 0.990 for PBEsol and 0.977 for LDA, which brings the pure host to that functional's own volume. HSE06 took the coarser mesh, and its energies add r²SCAN's change from that to the finer one. TASK gave band edges alone. There is no spin–orbit coupling, and no vibration or temperature. Neighbours are listed out to 3.46 Å, or to 1.22 times the nearest one's distance if that is more.", "known_errors": "Against measured intrinsic, I2 and single Shockley faults in 20 semiconductors, the median error was 10% (6 mJ/m²) in r²SCAN, 11% in HSE06, 18% in PBEsol and 29% in LDA. r²SCAN missed by a factor of 1.7 to 4.6 in ZnO, where it was low, and in GaN, InN, BeO, ZnS and ZnSe, where it was high. Other stackings' energies weren't checked. Cells half as long again moved 14 faults' energies by 1.2 mJ/m² (0.5%) on average, and at most by 9 (2.5%). The effect of strain or of carriers hasn't been checked against measurements.", "fault_energy_mJ_per_m2": {"r2SCAN": 13.8, "HSE06": 12.7, "PBEsol": 15.9, "LDA": 18.9}, "agreement": "The methods agree on the sign. They span 6.2, or 40% of their mean size.", "band_edges": {"about": "These are one-electron levels of the repeated cell, with no exciton. Each shift is from the perfect crystal's edge, aligned by the atoms' potentials midway between faults, and a narrowing over the gap means that the bands overlap. r²SCAN looked for the edges at the crystal's valleys and along lines of the plane's zone, and the other functionals took its best k-points, which are in the cell's first two reciprocal vectors. A share is a level's within 4 Å of a fault's middle, where 14% of the atoms lie. A level that the fault binds weakly or repels depends on the faults' spacing, and on the field that their steps of potential leave between them. A shift away from the gap comes from the repetition, and a lone fault has none. Against 12 measured falls of an exciton's energy at stacking faults, HSE06's narrowing had a median error of 23% (0.03 eV). It was within 15% for six of seven faults in 4H-SiC and 78% too large for the (4,1) fault, and 31 to 52% too small in GaN, ZnO and GaAs. Other boundaries' levels weren't checked. Cells half as long again moved five narrowings by 0.02 eV (14%) on average, and more than doubled 3C-SiC's, which is polar.", "HSE06": {"perfect_gap_eV": 1.503, "narrowing_eV": -0.016, "last_filled_level": {"shift_eV": -0.008, "share_near_a_fault": 0.14, "k_in_the_plane": [0.0, 0.0]}, "first_empty_level": {"shift_eV": 0.009, "share_near_a_fault": 0.12, "k_in_the_plane": [0.0, 0.0]}}, "r2SCAN": {"perfect_gap_eV": 1.163, "narrowing_eV": -0.017, "last_filled_level": {"shift_eV": -0.007, "share_near_a_fault": 0.13, "k_in_the_plane": [0.0, 0.0]}, "first_empty_level": {"shift_eV": 0.01, "share_near_a_fault": 0.12, "k_in_the_plane": [0.0, 0.0]}}, "TASK": {"perfect_gap_eV": 1.97, "narrowing_eV": -0.017, "last_filled_level": {"shift_eV": -0.006, "share_near_a_fault": 0.13, "k_in_the_plane": [0.0, 0.0]}, "first_empty_level": {"shift_eV": 0.01, "share_near_a_fault": 0.11, "k_in_the_plane": [0.0, 0.0]}}, "agreement_on_the_narrowing": "The methods agree on the sign. They span 0.001, or 6% of their mean size."}, "rise_in_an_electron's_potential_energy_across_the_fault_towards_the_cation_face_eV": {"r2SCAN": 0.019, "HSE06": 0.021, "PBEsol": 0.013, "LDA": 0.006}, "at_the_fault_r2SCAN": {"energy_for_each_cell_of_the_plane_meV": 16.0, "area_of_that_cell_ang2": 18.62, "on_the_coarser_mesh_mJ_per_m2": 13.6, "expansion_along_the_normal_ang": 0.029, "layers_by_cubic_or_hexagonal_stacking": "cccccchhcccccc", "nearest_inequivalent_atoms": [{"element": "Te", "height_ang": -4.12, "stacking": "cubic", "neighbours_ang": "1 Cd at 2.804, 3 Cd at 2.817", "bader_charge_e": -0.61}, {"element": "Cd", "height_ang": -3.25, "stacking": "hexagonal", "neighbours_ang": "1 Te at 2.809, 3 Te at 2.817", "bader_charge_e": 0.61}, {"element": "Te", "height_ang": -0.44, "stacking": "hexagonal", "neighbours_ang": "1 Cd at 2.809, 3 Cd at 2.817", "bader_charge_e": -0.62}, {"element": "Cd", "height_ang": 0.44, "stacking": "hexagonal", "neighbours_ang": "1 Te at 2.808, 3 Te at 2.817", "bader_charge_e": 0.62}, {"element": "Te", "height_ang": 3.25, "stacking": "hexagonal", "neighbours_ang": "1 Cd at 2.808, 3 Cd at 2.815", "bader_charge_e": -0.61}, {"element": "Cd", "height_ang": 4.12, "stacking": "cubic", "neighbours_ang": "1 Te at 2.803, 3 Te at 2.815", "bader_charge_e": 0.61}]}, "perfect_crystal_r2SCAN": {"space_group": "F-43m (216)", "unstrained_cell_to_which_the_indices_refer": {"a_ang": 6.558, "b_ang": 6.558, "c_ang": 6.558, "alpha": 90.0, "beta": 90.0, "gamma": 90.0}, "bulk_modulus_at_fixed_shape_and_sites_GPa": 40, "unstrained_gap_eV": 1.17, "stress_xx_yy_zz_GPa_tension_positive": [-0.9, -0.9, -2.1], "atoms": [{"element": "Te", "neighbours_ang": "1 Cd at 2.804, 3 Cd at 2.815", "bader_charge_e": -0.61}, {"element": "Cd", "neighbours_ang": "1 Te at 2.804, 3 Te at 2.815", "bader_charge_e": 0.61}]}, "structure_r2SCAN": {"space_group": "P3m1 (156)", "cell_ang": [[4.637, 0.0, 0.0], [2.318, 4.016, 0.0], [0.0, 0.0, 51.443]], "atoms_ang": ["Cd 0.000 0.000 -0.015", "Te 0.000 0.000 2.789", "Cd 4.637 2.677 3.658", "Te 4.637 2.677 6.461", "Cd 2.318 1.339 7.330", "Te 2.318 1.339 10.134", "Cd 0.000 0.000 11.003", "Te 0.000 0.000 13.806", "Cd 4.637 2.677 14.675", "Te 4.637 2.677 17.479", "Cd 2.318 1.339 18.347", "Te 2.318 1.339 21.151", "Cd 0.000 0.000 22.027", "Te 0.000 0.000 24.835", "Cd 2.318 1.339 25.714", "Te 2.318 1.339 28.522", "Cd 0.000 0.000 29.393", "Te 0.000 0.000 32.196", "Cd 4.637 2.677 33.065", "Te 4.637 2.677 35.869", "Cd 2.318 1.339 36.738", "Te 2.318 1.339 39.541", "Cd 0.000 0.000 40.410", "Te 0.000 0.000 43.214", "Cd 4.637 2.677 44.083", "Te 4.637 2.677 46.886", "Cd 2.318 1.339 47.755", "Te 2.318 1.339 50.559"]}, "run_times": ["r²SCAN relaxation of the perfect crystal, in the DFT code (2 atoms): 9 s on 8 vCPUs (AMD EPYC).", "r²SCAN relaxation of a fault, with single points of it and of the perfect crystal, in the DFT code (28 atoms): 323 s on 16 vCPUs (Intel Xeon).", "HSE06 single points on r²SCAN's structures, in the DFT code (28 atoms): 1,027 s on 16 vCPUs (Intel Xeon).", "PBEsol search for the perfect crystal's volume, in the DFT code (2 atoms): 4 s on 8 vCPUs (AMD EPYC).", "PBEsol single points on r²SCAN's structures, in the DFT code (28 atoms): 240 s on 16 vCPUs (Intel Xeon).", "LDA search for the perfect crystal's volume, in the DFT code (2 atoms): 3 s on 8 vCPUs (AMD EPYC).", "LDA single points on r²SCAN's structures, in the DFT code (28 atoms): 541 s on 16 vCPUs (Intel Xeon).", "TASK single points on r²SCAN's structures, in the DFT code (28 atoms): 454 s on 16 vCPUs (Intel Xeon)."]}